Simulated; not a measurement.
{"formula": "K4MgW3O12", "space_group": "P-1", "property": "effective masses", "method": {"name": "r²SCAN without spin–orbit coupling or phonons, as the bare bands' conductivity masses, averaged over each edge's carriers at 300 K", "program": "The DFT code and BoltzTraP2 26.3.1", "known_error": "We have no test on bands as narrow as its holes', whose masses depend strongly on the functional, and whose real carriers often hop as small polarons, while in our tests the electrons' masses of 12 semiconductors were 8% off HSE06's."}, "notes": ["A carrier's mass is the harmonic mean over directions.", "The distance to the next band is the least at one k-point, among the states within 0.1 eV of the edge.", "A density-of-states mass gives the effective density of states at 300 K, and can lie under the conductivity mass where a band isn't parabolic.", "Values are capped at 50 mₑ. A heavier mass is only rough, and the interpolation's noise can make it far too light.", "Coordinates of k are in the reciprocal axes of the conventional cell.", "The remaining notes are on the crystal's structure and ground state.", "In a wide-gap oxide of Ti, V, Nb, Ta, Mo or W, the gap in r²SCAN is typically 0 to 15% below the measured edge of absorption, by our tests."], "values": {"electron_mass_mₑ": 1.3, "electron_masses_by_direction_mₑ": {"at 6° from [10−1]": 1.1, "at 9° from [1−11]": 1.3, "at 16° from [111]": 1.6}, "electron_density_of_states_mass_mₑ": 1.0, "effective_density_of_conduction_states_at_300_K_per_cm3": 2.5e+19, "conduction_bottom_at": "Γ", "distance_to_the_next_conduction_band_eV": 0.08, "hole_mass_mₑ": 42, "hole_masses_by_direction_mₑ": {"at 13° from [10−1]": 35, "at 20° from b": 36, "at 24° from [101]": "over 50"}, "hole_density_of_states_mass_mₑ": 18, "effective_density_of_valence_states_at_300_K_per_cm3": 2e+21, "valence_top_at": "zone-boundary point k = (0, 0.5, 0)", "distance_to_the_next_valence_band_eV": 0.0}, "structure": {"cell": {"a": 7.791, "b": 9.92, "c": 9.964, "alpha": 93.2, "beta": 106.26, "gamma": 105.86}, "sites": [["K", "1a", 0, 0, 0], ["K", "1d", 0.5, 0, 0], ["K", "2i", 0.1422, 0.5635, 0.8843], ["K", "2i", 0.2451, 0.5269, 0.4717], ["K", "2i", 0.2817, 0.2401, 0.7774], ["Mg", "2i", 0.3395, 0.1222, 0.4512], ["W", "2i", 0.1162, 0.8516, 0.6088], ["W", "2i", 0.2616, 0.8151, 0.2554], ["W", "2i", 0.3809, 0.3585, 0.1906], ["O", "2i", 0.0543, 0.6973, 0.272], ["O", "2i", 0.1123, 0.1472, 0.4956], ["O", "2i", 0.1045, 0.6739, 0.6296], ["O", "2i", 0.1764, 0.9494, 0.7778], ["O", "2i", 0.2041, 0.4422, 0.1411], ["O", "2i", 0.2571, 0.9954, 0.268], ["O", "2i", 0.2672, 0.7825, 0.0814], ["O", "2i", 0.2965, 0.9237, 0.5294], ["O", "2i", 0.3404, 0.2171, 0.0563], ["O", "2i", 0.387, 0.3017, 0.3603], ["O", "2i", 0.4001, 0.5137, 0.7854], ["O", "2i", 0.4659, 0.7807, 0.3676]], "relaxed_in": "r²SCAN", "starting_structure": "a measured one from the Crystallography Open Database"}, "ground_state": {"method": "r²SCAN", "program": "dft", "energy_above_hull_meV_per_atom": 4, "magnetic_order": "none"}, "notes_on_the_results": {"notes": ["Holes, whose edge lies at the zone-boundary point k = (0, 0.5, 0): 34.9 mₑ at 13° from [10−1], 36.2 at 20° from b and 64 at 24° from [101], with a harmonic mean of 41.7. Their density-of-states mass, with all bands and valleys, is 18.4 mₑ. At the edge's own wavevector, the next band lies 0.08 eV lower. Among the states within 0.1 eV of the edge, that vertical distance falls to zero."]}, "run_times": {"this_property": ["r²SCAN single point with band energies, 6 runs (40 atoms, 18 k-points): from 13 s (bands at 1 k-point) to 1.7 min (bands at 320 k-points) on 16 vCPUs (AMD EPYC), summing to 5.8 min.", "BoltzTraP2, band interpolation and Boltzmann transport (40 atoms, 26 bands, 266 irreducible k-points): 11 s on 4 vCPUs (AMD EPYC).", "Together these used 93 vCPU-minutes."]}}